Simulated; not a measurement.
{"formula": "Ge3SeS2", "space_group": "P2_1/m", "property": "point defect", "of": {"defect": "Se vacancy"}, "method": {"name": "DD-RSH-CAM supercell at one k-point, with the atoms held where r²SCAN+rVV10 left them after a search in PBEsol, and corrected for its size", "program": "VASP 6.6.1, with our DFT code for the band gap and the permittivities, and pydefect 0.10.1 for the correction", "known_error": "Seven anion vacancies' levels were 0.2 eV from measured ones on average."}, "notes": ["Charges from +2 to 0 were calculated, in a supercell of 72 atoms whose images lie 11.6 Å apart. There, at one mean-value k-point, away from Γ, VASP relaxed seven defect structures with PBEsol, and then, with r²SCAN+rVV10, the best at each charge that the defect held. A relaxation stops, often at its first step in the second functional, once it is predicted to gain under 4 meV more in the first or 8 meV in the second, and that gain is counted. One that runs out of steps may have up to 50 meV left. The size correction (after Kumagai and Oba) uses a static permittivity of 18 to 32 by axis."], "caution": "Some of these results are doubtful; see the notes after them.", "structure": {"cell": {"a": 5.785, "b": 3.664, "c": 12.435, "beta": 98.87}, "sites": [["Ge", "2e", 0.1215, 0.25, 0.1519], ["Ge", "2e", 0.255, 0.25, 0.4931], ["Ge", "2e", 0.3393, 0.25, 0.8312], ["Se", "2e", 0.5227, 0.25, 0.2841], ["S", "2e", 0.7333, 0.25, 0.9491], ["S", "2e", 0.9478, 0.25, 0.6117]], "relaxed_in": "r²SCAN+rVV10", "starting_structure": "a calculated one from the Alexandria database"}, "values": {"host_band_gap_eV": 0.85, "stable_charges": null, "transition_levels": [{"charges": "+2/+1", "above_valence_band_eV": null, "below_conduction_band_eV": null}, {"charges": "+1/0", "above_valence_band_eV": 0.11, "below_conduction_band_eV": 0.74}]}, "ground_state": {"method": "r²SCAN+rVV10", "program": "our DFT code", "energy_above_hull_meV_per_atom": 64, "magnetic_order": "none"}, "notes_on_the_results": {"notes": ["VASP then ran DD-RSH-CAM on three of the defect's structures and on the perfect cell, with the atoms held. Those are the states that were stable in r²SCAN or might become so, and the hybrid hasn't tested any other charge. The valence-band top is the perfect cell's highest level, moved by r²SCAN's step from its k-point to the true top, and the gap of 0.8 eV is DD-RSH-CAM's by our DFT code. DD-RSH-CAM's share of exact exchange falls from 100% at short range to 8% at long range, which is the inverse of the crystal's electronic permittivity, and is half way between at 0.4 Å.", "The study in r²SCAN has these doubts. A separate search, for the crystal's doping limits, found this defect lower, with a formation energy at the valence-band top of 1.94 eV at a charge of −2. So which charges are stable isn't settled, nor is any level or energy that this undercuts. With the Fermi level at the conduction-band bottom, S on Se's site and a distant vacancy of S together cost 0.7 eV less, so there this vacancy may turn into such a pair. The charge +1 would be stable if its energy weren't taken to move with the valence-band top from r²SCAN to HSE06. In our runs HSE06 gave about two thirds of such defects a positive charge, so any level near that band may be wrong, and +1 may be stable. The hybrid ran only on its structures, so a level beside a charge of −2 isn't settled here either.", "A carrier is widely spread in the hybrid. In so small a cell its exchange with itself and the size correction then make its level too deep, so that isn't settled.", "As the Fermi level rises through the gap, the defect's charge seems to go from +2 to +1, then 0. (+2/+1) isn't settled, and came out 0.09 eV above the valence-band top and 0.76 eV below the conduction-band bottom. (+1/0) lies 0.11 eV above the valence-band top and 0.74 eV below the conduction-band bottom. No negative state was found to be stable in the gap.", "Counting from the valence-band top, the study from r²SCAN+rVV10's energies, in HSE06's gap of 0.9 eV, has no level in the gap.", "At a charge of +2, its 3 nearest Ge (at first 2.53 to 2.63 Å away) move by up to 0.7 Å outwards and 0.2 Å inwards. At a charge of +1, with one unpaired electron and 52% of the atoms' spin on two Ge, its 3 nearest Ge (at first 2.53 to 2.63 Å away) move by up to 0.6 Å outwards and 0.3 Å inwards. At a charge of 0, its 3 nearest Ge (at first 2.53 to 2.63 Å away) move by 0.1 to 0.6 Å inwards.", "At a charge of +2 a carrier has a wide orbital, which in so small a cell gains up to 0.13 eV too much by exchange with itself, so it may be bound that much less.", "No run was made at a negative charge, since the search stops where PBEsol shows no level of the defect's own for more electrons, so such a state isn't ruled out. That near the valence-band top, and at so high a charge, (+2/+1) may not lie in the gap at all, given the error of the correction for the cell's size.", "The remaining notes are on the crystal's structure and ground state.", "At its size, the gap in r²SCAN+rVV10 is typically 20 to 40% too narrow, by our tests, and can be under half the real one."]}, "run_times": {"this_property": ["Our DFT code, r²SCAN DFPT permittivity and Born charges with their ground state (12 atoms, 100 k-points, further k-points of its own for the field's response): 72 s on 16 vCPUs (AMD EPYC).", "Our DFT code, RPA@r²SCAN dielectric matrix at one q-point with its ground state (12 atoms, 4 k-points, 1,087 empty bands, 150 eV screening cutoff): 25 s on 16 vCPUs (AMD EPYC).", "Our DFT code, DD-RSH-CAM single point (12 atoms, 70 k-points): 2.9 min on 16 vCPUs (Intel Xeon).", "Our DFT code, DD-RSH-CAM's screened stand-in single point with band energies (12 atoms, 70 k-points, bands at 6 k-points): 3.8 min on 16 vCPUs (Intel Xeon).", "Our DFT code, r²SCAN single point, 2 runs (12 atoms): 9 s (40 k-points) and 20 s (144 k-points) on 4 vCPUs (AMD EPYC).", "Our DFT code, r²SCAN single point with band energies (12 atoms, 100 k-points, bands at 148 k-points): 15 s on 16 vCPUs (AMD EPYC).", "Our DFT code, r²SCAN single point with band energies, 2 runs (12 atoms, 100 k-points): 17 s (bands at 22 k-points) and 17 s (bands at 30 k-points) on 4 vCPUs (AMD EPYC).", "Our DFT code, HSE06 single point with band energies (12 atoms, 70 k-points, bands at 6 k-points): 3.4 min on 16 vCPUs (AMD EPYC).", "Our DFT code, r²SCAN single point with band energies (12 atoms, 70 k-points, bands at 4 k-points): 19 s on 4 vCPUs (AMD EPYC).", "Our DFT code, r²SCAN DFPT Γ-point phonons, permittivity and Born charges with their ground state (12 atoms, 100 k-points, further k-points of its own for the field's response): 1.7 min on 16 vCPUs (AMD EPYC).", "pydefect, finite-size charge corrections, 8 runs: 2 to 4 s each on 4 vCPUs, summing to 19 s.", "Its runs, timed or not, include those on the perfect crystal, and the semilocal search for the defect's structures."]}}